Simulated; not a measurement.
{"formula": "V5Mn4Pd", "space_group": "P4/mmm", "property": "Bader charges", "method": {"name": "r²SCAN, with Bader's analysis of the density", "program": "our DFT code", "known_error": "In our tests on over 100 crystals, our DFT code's and VASP's mean charges of an element differed by 0.01 e in the median, and by about 0.3 e at most, in perchlorates, where our DFT code's match a calculation with all the electrons."}, "notes": ["Sites are numbered by element in the order of the structure's list, and are given only where an element's atoms differ by 0.05 e or more.", "A Bader charge is not an oxidation state: in a salt it's usually smaller, and in an alloy it also counts how the atoms share the space.", "Our own script averages the atoms' charges, and gives any maximum of the density on a bond between two like atoms of a non-metal or metalloid to those atoms.", "Electrons between the atoms, as in an electride, count as an atom's unless the density has a maximum there.", "The remaining notes are on the crystal's structure and ground state.", "r²SCAN can give a metal moments that are too large, or that the real one lacks, and can choose the wrong order.", "r²SCAN's large moments on V made several metals' volumes over 5% too large in our tests."], "structure": {"cell": {"a": 2.968, "c": 15.441}, "sites": [["V", "1a", 0, 0, 0], ["V", "2g", 0, 0, 0.1943], ["V", "2g", 0, 0, 0.3879], ["Mn", "2h", 0.5, 0.5, 0.0968], ["Mn", "2h", 0.5, 0.5, 0.2905], ["Pd", "1d", 0.5, 0.5, 0.5]], "relaxed_in": "r²SCAN", "starting_structure": "a calculated one from the Alexandria database"}, "values": {"mean_charges_e": {"V": 0.67, "Mn": -0.58, "Pd": -1.05}, "charges_of_unlike_sites_e": {"V1": 0.59, "V2": 0.6, "V3": 0.79}, "mean_basin_volumes_Å3": {"V": 11.5, "Mn": 14.8, "Pd": 19.2}}, "ground_state": {"method": "r²SCAN", "program": "our DFT code", "energy_above_hull_meV_per_atom": 64, "magnetic_order": "ferrimagnetic"}, "run_times": {"this_property": ["Our DFT code, r²SCAN single point with Bader charges (10 atoms, 676 k-points, spin-polarised): 64 s on 16 vCPUs (Intel Xeon)."]}}